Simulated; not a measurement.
{"fragment": "Mo(CO)", "formula": "MoCO", "covered_by": "N*, 12 in the cell, or 10.8 a nm²", "face": "Mo(321)", "about": "Part of a network of reactions for the thermal atomic layer deposition of Mo on itself. The slab was cut from the crystal at rev-vdW-DF2's lattice (a = 3.149 Å), and is 8.2 Å thick, with its lowest 45% of atoms held. It has narrow (110) terraces, between close-packed steps. In rev-vdW-DF2's tests of this slab with Cl, CO and an adatom, a finer k-mesh than the energies' moved an energy of adsorption by up to 0.02 eV (0.9%), a wider cell (where the site was the same) by 0.010 eV (0.5%), and more held layers by 0.007 eV (0.4%), where the percentages are of those energies' mean size.", "method": "Plane-wave PAW DFT in our DFT code. rev-vdW-DF2 made the structures and vibrations, from starts that learned potentials proposed, and r²SCAN+rVV10, optB88-vdW and RPBE are single points on those structures. optB88-vdW is close kin to rev-vdW-DF2, so their agreement shows little. RPBE has no dispersion, so it binds large fragments too weakly, to the slab and to each other. A star marks what is adsorbed. Energies are electronic, with no zero-point energy unless they say so. PET-MAD ran with D3 dispersion. The slab is Mo66, with its lowest 30 atoms held, in a cell of 1.11 nm² by 25 Å, with a dipole correction. Its k-mesh is 2×2 shifted for structures and 3×3 for energies, which are extrapolated from a Gaussian smearing of 0.2 eV. Each energy had a search for lower electronic states. rev-vdW-DF2's also tested for a magnet, and the other methods have spin only where it found one. In a bond or a structure the slab's atoms are marked (s) and the layer's (l), and z is from the slab's highest atom under the layer alone. Atoms count as bonded within 1.22 times the sum of their covalent radii plus 0.1 Å, and hollows of different stacking aren't told apart. Wavenumbers are with the slab held still, so by the reduced mass the stretch of a bond to one of its atoms is too low, by up to about half where that atom is much the lighter. The layer is held still too, so the stretch of a heavy atom's bond to one of its light atoms can be several times too low. The layer's copies are spectators, and whatever the equation names is added to them. Every structure has that same count, which stay whole on the slab but are arranged anew, and its energy is taken against the layer alone, as its own search arranged it, which needn't be the lowest way. What is added can squeeze the spectators into the rest of a small cell, which can cost more than on a wide face at this coverage. Only a metal atom that is added, bare or in a complex, may bond to spectators, and not if one of its ligands is their like. Any other bond to one counts as another species, and so as another step. Whether such a layer would form, or last at a process's temperature, isn't tested here.", "the_layer_alone_in_rev-vdW-DF2": {"copies_by_their_bonds": {"N to 4 Mo": 6, "N to 3 Mo": 4, "N to 5 Mo": 1, "N to 2 Mo": 1}, "it_rebuilds_the_face": "It moves atoms of the slab by up to about 0.8 Å."}, "known_errors": ["Against 9 binding energies of H, O and small molecules on Ru, Rh and Ir, derived from measurements, the mean absolute error was 0.33 eV (29% of the mean size) in rev-vdW-DF2, 0.49 (43%) in r²SCAN+rVV10, 0.33 (29%) in optB88-vdW and 0.29 (25%) in RPBE. In rev-vdW-DF2, all of them were too strong. RPBE's error is mostly that of NH₃ and two alkanes, which it binds too weakly or not at all. In rev-vdW-DF2, 7 differences between them of over 0.2 eV (0.61 on average) were 25% off, and 100% had the right sign. So rev-vdW-DF2 missed our pass mark (0.2 eV and 25%, with differences under 50% off and 85% right in sign). Trends between faces are barely tested. No measured case had a halogen, a precursor or a large ligand, or was on Mo or a compound.", "In all 26 whole reactions that were checked against tabulated enthalpies (of metal halides, carbonyls and RuO₄), all four methods put the way from the gaseous precursor to the film too far uphill, by a mean 1.6 to 1.9 eV a molecule (47% to 57% of the mean size). Their spread doesn't show this error, and how it's shared among the steps is unknown.", "That check is of clean faces. Among spectators only two values were checked, water's binding among O on Ru and CO's barrier to burning among O on Rh (with 0.44 of a layer, against the measured 0.5), and the mean absolute error was 0.18 eV (20% of the mean size) in rev-vdW-DF2, 0.33 (37%) in r²SCAN+rVV10, 0.18 (21%) in optB88-vdW and 0.27 (30%) in RPBE. These are too few for a pass.", "A lower arrangement may exist. A fragment that is no step's reactant has seldom had such a start.", "Of 161 random states and tops on covered faces, a search twice as long from another seed found one lower by over 0.1 eV for 29 (18%), by 1.12 eV at most, and only a higher one for 25. It found one for 1 of the 2 that had none.", "In 14 random cases with no spin in the narrower cells, VASP's r²SCAN+rVV10 gave the saddles' heights over their two ends within 0.008 eV of this program's on average (1.0% of their mean size), and 0.04 eV at worst."], "search": "The learned potential PET-MAD relaxed 68 starts, and then 32 changes to the lowest. Some were set aside, as two spectators came within bonding distance (3 starts). Another learned potential relaxed the lowest again. DFT relaxed 5 of the proposed structures.", "reaction": "Mo(solid) + CH4(g) + H2O(g) → Mo(CO)* + 3 H2(g)", "its_energy_eV": {"covered": {"rev-vdW-DF2": 0.74, "r²SCAN+rVV10": 0.91, "optB88-vdW": 0.62, "RPBE": 1.32, "range": "0.70 eV, 78% of their mean size (0.29 eV without RPBE)", "signs": "agree"}, "clean": {"rev-vdW-DF2": 0.83, "r²SCAN+rVV10": 0.89, "optB88-vdW": 0.85, "RPBE": 1.56}}, "rise_from_the_clean_face_eV": {"rev-vdW-DF2": -0.09, "r²SCAN+rVV10": 0.02, "optB88-vdW": -0.23, "RPBE": -0.23, "range": "0.25 eV, 175% of their mean size (0.25 eV without RPBE)", "signs": "too near zero to tell"}, "in_rev-vdW-DF2": {"bonded": "Mo to 6 Mo; Mo to a spectator's N (×2)", "bonded_on_the_clean_face": "Mo to 6 Mo; C to 4 Mo; O to 3 Mo", "bonds_to_the_slab_Å": {"Mo1–Mo(s)": [2.69, 2.7, 2.93, 2.99, 3.03, 3.08]}, "own_bonds_Å": {"Mo1–C2": 2.04, "C2–O3": 1.16}, "bader_charge_e": 0.62, "bader_charges_e": {"Mo1": 0.96, "C2": 0.74, "O3": -1.09}, "work_function_eV": {"the_layer_alone": 5.4, "with_it": 5.29}, "wavenumbers_cm-1": "34 100 143 170 249 317 360 435 1917", "to_the_nearest_spectators_Å": ["Mo1–N(l) 1.91", "Mo1–N(l) 2.09", "C2–N(l) 2.78"], "structure_Å": "Mo1 0.00 0.00 0.44; C2 0.80 1.26 1.83; O3 1.15 1.93 2.70; Mo(s) -0.78 0.08 -2.14; Mo(s) 1.24 -1.61 -1.89; Mo(s) 0.01 2.63 -1.06; Mo(s) 2.14 0.96 -0.90; Mo(s) -2.88 -0.35 -0.31; Mo(s) -1.18 -2.59 -0.26; N(l) 0.46 -1.83 0.76; N(l) -1.43 1.20 -0.51; N(l) 3.17 1.85 0.49"}, "notes_on_the_results": {"doubts": ["Mo(CO)*, with the layer, moves an atom of the slab by about 1.21 Å, so it doesn't simply lie on the face as that was cut."]}, "run_times": ["a search for a fragment's layers with the learned potential PET-MAD (90 atoms): 2,764 s on 16 vCPUs (AMD EPYC).", "anneals by molecular dynamics, and relaxations with a learned potential, and not DFT (78 atoms): 84 s on one shared H100.", "relaxations with a learned potential, and not DFT, 2 runs (78 to 81 atoms): 1 to 2 s each on one shared H100.", "rev-vdW-DF2 relaxation of a slab in our DFT code, 10 runs (78 to 81 atoms): 69 to 543 s each on 16 vCPUs (AMD EPYC, Intel Xeon).", "rev-vdW-DF2 single point on a slab in our DFT code, with a search for lower electronic states, 4 runs (78 to 81 atoms): 51 to 908 s each on 16 vCPUs (AMD EPYC, Intel Xeon).", "a search for a fragment's poses with the learned potential PET-MAD (69 atoms): 932 s on 16 vCPUs (Intel Xeon).", "a search for a fragment's poses among spectators with the learned potential PET-MAD (81 atoms): 361 s on 16 vCPUs (AMD EPYC).", "r²SCAN+rVV10 single point on a slab in our DFT code, with a search for lower electronic states, 2 runs (78 to 81 atoms): 204 to 215 s each on 16 vCPUs (AMD EPYC).", "optB88-vdW single point on a slab in our DFT code, with a search for lower electronic states, 2 runs (78 to 81 atoms): 56 to 355 s each on 16 vCPUs (AMD EPYC, Intel Xeon).", "RPBE single point on a slab in our DFT code, with a search for lower electronic states, 2 runs (78 to 81 atoms): 39 to 168 s each on 16 vCPUs (AMD EPYC, Intel Xeon).", "rev-vdW-DF2 force constants of an adsorbate by finite differences in our DFT code (81 atoms): 440 s on 16 vCPUs (Intel Xeon)."]}